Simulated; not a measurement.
{"formula": "Tl2AgAsCl6", "space_group": "I4/m", "property": "orbital make-up of the electronic states", "method": {"name": "r²SCAN+rVV10, with Löwdin's projections of the states", "program": "our DFT code", "known_error": "In our tests on 61 crystals, our DFT code and VASP agreed within 0.05 eV on a centre and 1 point on a share nine times in ten, but another choice of orbitals often changes a share by 10 to 60% of itself, and typically moves a centre by 0.1 eV, or by 0.3 for an early metal's d and 0.7 for a metal's p."}, "notes": ["Our DFT code projects the states on free atoms' orbitals, made orthogonal by Löwdin's method, and our own script averages over energy, so counts and shares are approximate.", "A shell's centre is the mean energy of the middle 80% of its filled states, over all its element's atoms, and its marks are the means around their 10% and 90% points. Its count includes its share of the bonds, so a formally empty shell has one too.", "Energies are from the valence-band top, and states are counted down to −12 eV, or −17 for Tl 6s, Tl 6p, As 4s, As 4p and Cl 3p. A shell may have gaps between its marks, so its centre is a mean and needn't be a level. Weight in a distant band can pull a mark far out, and the centre too.", "The shares of the highest filled and the lowest empty state are means over any states that are degenerate with them. Those within 0.3 eV can differ, since a flatter band nearby can outweigh that state.", "The rest of the states lies in shells that aren't named, such as most elements' outer s, or in no orbital, as between the atoms. Most metals' empty p shells aren't projected on, so their neighbours' counts and shares take in part of that weight.", "These states are calculated without spin–orbit coupling, which would split Tl 6p.", "The remaining notes are on the crystal's structure and ground state.", "r²SCAN+rVV10 puts Cu's and Ag's filled d levels too high, so such a compound's gap is typically 1 to 2 eV too narrow, and can close."], "structure": {"cell": {"a": 7.07, "c": 10.404}, "sites": [["Tl", "4d", 0, 0.5, 0.25], ["Ag", "2a", 0, 0, 0], ["As", "2b", 0, 0, 0.5], ["Cl", "4e", 0, 0, 0.2594], ["Cl", "8h", 0.2037, 0.3102, 0]], "relaxed_in": "r²SCAN+rVV10", "starting_structure": "a calculated one from the Alexandria database"}, "values": {"filled_shells": {"Tl 6s": {"electrons_per_atom": 2.0, "centre_eV": -4.2, "lower_mark_eV": -5.5, "upper_mark_eV": -1.8}, "Tl 6p": {"electrons_per_atom": 0.7, "centre_eV": null, "lower_mark_eV": null, "upper_mark_eV": -2.4}, "Ag 4d": {"electrons_per_atom": 9.8, "centre_eV": -2.78, "lower_mark_eV": -4.4, "upper_mark_eV": -1.3}, "As 4s": {"electrons_per_atom": 2.0, "centre_eV": -10.03, "lower_mark_eV": -16.0, "upper_mark_eV": -1.5}, "As 4p": {"electrons_per_atom": 2.2, "centre_eV": null, "lower_mark_eV": null, "upper_mark_eV": -2.5}, "Cl 3p": {"electrons_per_atom": 5.4, "centre_eV": -3.19, "lower_mark_eV": -5.5, "upper_mark_eV": -1.7}}, "shares_within_0.3_eV_of_the_valence_band_top_percent": {"Cl 3p": 57, "Ag 4d": 28, "As 4s": 12, "As 4p": 1, "the rest": 2}, "shares_within_0.3_eV_of_the_conduction_band_bottom_percent": {"As 4p": 48, "Cl 3p": 16, "Tl 6p": 1, "the rest": 34}, "shares_of_the_highest_filled_state_percent": {"Cl 3p": 57, "Ag 4d": 29, "As 4s": 12, "Tl 6p": 1, "the rest": 2}, "shares_of_the_lowest_empty_state_percent": {"As 4p": 48, "Cl 3p": 13, "Tl 6p": 1, "the rest": 38}}, "ground_state": {"method": "r²SCAN+rVV10", "program": "our DFT code", "energy_above_hull_meV_per_atom": 13, "magnetic_order": "none"}, "notes_on_the_results": {"notes": ["Part of Tl 6p lies far down, among the s bands, which pull its lower mark down to −16.0 eV, and can pull its centre too, which comes out at −6.05 eV, so neither is given as a value.", "Part of As 4p lies far down, among the s bands, which pull its lower mark down to −15.6 eV, and can pull its centre too, which comes out at −6.38 eV, so neither is given as a value.", "The remaining notes are on the crystal's structure and ground state.", "The crystal's relaxation began in space group P-1 with 10 atoms in the primitive cell, and ended within 0.03 Å of the higher symmetry of space group I4/m."]}, "run_times": {"this_property": ["Our DFT code, r²SCAN+rVV10 single point with density of states (10 atoms, 5×5×5 k-mesh, 1,100-point k-mesh for the density of states): 87 s on 16 vCPUs (Intel Xeon)."]}}